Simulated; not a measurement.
{"formula": "CuAlSe2", "space_group": "I-42d", "property": "relaxed structure and ground state", "method": {"name": "r²SCAN", "program": "ABINIT 10.8.3", "in_general": "The crystal is relaxed with density functional theory in ABINIT, a plane-wave PAW code, using r²SCAN, a meta-GGA functional, with spin. DFT starts from a learned potential's guess (PET-MAD or PET-OMat) where that lies near the starting structure, and from the starting structure too where the guess goes far. A few collinear magnetic orders are tried wherever a moment survives, and the relaxation keeps the starting symmetry unless such an order lowers it. All this is at 0 K, for perfectly ordered crystals, without zero-point energy, spin–orbit coupling, a Hubbard U or long-range dispersion forces. ABINIT's PAW files are the JTH set, which was made with PBE."}, "structure": {"cell": {"a": 5.595, "c": 11.045}, "sites": [["Cu", "4a", 0, 0, 0], ["Al", "4b", 0, 0, 0.5], ["Se", "8d", 0.2529, 0.25, 0.125]], "relaxed_in": "r²SCAN", "starting_structure": "a measured one from the Crystallography Open Database", "before_relaxation": {"space_group": "I-42d", "cell": {"a": 5.617, "c": 10.922}, "sites": [["Cu", "4a", 0, 0, 0], ["Al", "4b", 0, 0, 0.5], ["Se", "8d", 0.26, 0.25, 0.125]]}}, "values": {"volume_Å3_per_atom": 21.61, "density_g_per_cm3": 4.77, "formation_energy_eV_per_atom": -0.753, "band_gap_eV": 1.48, "least_direct_gap_eV": 1.48, "magnetic_order": "none"}, "measured": ["Measured at an unlisted temperature: a = 5.617 Å and c = 10.922 Å (Hahn et al., Zeitschrift für anorganische und allgemeine Chemie 271, 153, 1953; COD 1542202). The relaxed volume is 0.3% larger. In the measured cell, the relaxed fractional coordinates put every atom within 0.04 Å of its measured place."], "notes_on_the_results": {"notes": ["Relaxed CuAlSe₂: space group I-42d, 8 atoms in the primitive cell, 21.61 Å³ per atom, 4.77 g/cm³", "Neighbours: Cu has 4 Se at 2.42 Å [CuSe₄ tetrahedron]. Al has 4 Se at 2.40 Å [AlSe₄ tetrahedron]. Se has 2 Al at 2.40 Å and 2 Cu at 2.42 Å. The shortest Cu–Cu distance is 3.93 Å, Cu–Al 3.93 Å and Al–Al 3.93 Å.", "Formation energy: −0.753 eV per atom, from fcc Cu (space group Fm-3m), fcc Al (space group Fm-3m) and trigonal Se (space group P3_121).", "Magnetism: no moments survive from a start with parallel spins.", "Band gap (r²SCAN): 1.48 eV, direct, at Γ."]}, "run_times": {"this_calculation": ["ABINIT, r²SCAN single point, 2 runs (8 atoms): 1.9 min (147 k-points) and 2.3 min (32 k-points, spin-polarised, light settings) on 16 vCPUs (Intel Xeon).", "The learned potential PET-OMat, finite-difference Hessian to precondition DFT's relaxation (8 atoms): 8 s on 4 vCPUs (AMD EPYC).", "ABINIT, r²SCAN relaxation (8 atoms, 32 k-points, 3 steps): 3.3 min on 16 vCPUs (Intel Xeon).", "ABINIT, r²SCAN single point with band energies (8 atoms, 75 k-points, bands at 49 k-points): 2.6 min on 16 vCPUs (Intel Xeon).", "Together these used 2.7 vCPU-hours."]}}